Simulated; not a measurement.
{"formula": "Hf2Co21B6", "space_group": "Fm-3m", "property": "phonon-limited electrical resistivity", "method": {"name": "Harmonic phonons and their coupling to each spin's electrons by linear response in PBEsol, without spin–orbit coupling, and then the Boltzmann equation with the spins held in the ground state's order, whose result our own script scales to the converged plasma energies", "program": "dft", "known_error": "It leaves out magnons and disorder of the spins, and in our tests it gave 0.24 to 0.79 times the measured resistivities of seven magnets that are ordered at 300 K, and Fe's current a polarisation of 21%, against 77% measured in a film (arXiv:2412.20531)."}, "notes": ["The mesh of phonons stands for a supercell 15 Å wide.", "The current is shared between the spins by Ziman's formula, as if only phonons scattered, and no collision flipped a spin.", "Magnons and disorder of the spins are left out. They add to the resistivity and mix the two spins' currents, the more so the nearer the ordering temperature is, which isn't calculated here.", "A magnet's phonons are interpolated plainly, with no correction from the mesh for the Fermi surface, which can put λ a fifth or more off.", "These numbers are for spins that are held in order, which can itself make directions differ. If the real crystal orders only below 300 K, or not at all, then at 300 K its current isn't polarised, and any disordered moments may scatter more than the phonons do.", "It's in PBEsol since we don't run r²SCAN's linear response on magnets.", "The remaining notes are on the crystal's structure and ground state.", "r²SCAN puts the magnetic metals Cr, Fe and Co too low in energy beside many of their compounds, so one that has been made can seem unstable, most of all where that element is among its competing phases.", "r²SCAN can give a metal moments that are too large, or that the real one lacks, and can choose the wrong order."], "caution": "Some of these results are doubtful; see the notes after them.", "values": {"resistivity_300K_microohm_cm": 28, "current_weighted_mean_free_path_300K_nm": 11, "currents_spin_polarisation_towards_the_majority_percent": 76, "carriers_by_spin": {"majority": {"plasma_energy_eV": 2.1, "states_at_fermi_level_per_eV_per_atom": 0.17, "electron_phonon_coupling_lambda": 0.13, "transport_electron_phonon_coupling": 0.13}, "minority": {"plasma_energy_eV": 1.5, "states_at_fermi_level_per_eV_per_atom": 0.63, "electron_phonon_coupling_lambda": 0.44, "transport_electron_phonon_coupling": 0.47}}}, "structure": {"cell": {"a": 10.525}, "sites": [["Hf", "8c", 0.25, 0.25, 0.25], ["Co", "4a", 0, 0, 0], ["Co", "32f", 0.3863, 0.3863, 0.3863], ["Co", "48h", 0, 0.1718, 0.1718], ["B", "24e", 0.2704, 0, 0]], "relaxed_in": "r²SCAN", "starting_structure": "a calculated one from the Materials Project"}, "ground_state": {"method": "r²SCAN", "program": "dft", "energy_above_hull_meV_per_atom": 44, "magnetic_order": "ferromagnetic"}, "notes_on_the_results": {"notes": ["The values aren't for the structure given, but for the one to which it relaxes again in PBEsol, where its volume is 3.0% smaller. The moments within its atoms' spheres are 34% below the ground state's, and its net moment is 18.90 μB per formula unit, against the ground state's 27.54.", "Any mean free path isn't scaled to the converged plasma energies, and its convergence wasn't checked. With an eighth of the points on the mesh for the Fermi surface, the resistivity differs by 4%. For any spin that carries much of the current, the full mesh's density of states is within 3% of the converged one. There were 2 runs, in which the phonons' mesh, the k-points and the Fermi surface's mesh stood for supercells of the following widths. At 15, 29 and 88 Å, the Fermi surface wasn't well resolved. The run at 15, 29 and 118 Å gave this result. The phonons' own mesh wasn't refined."]}, "run_times": {"this_property": ["PBEsol single point (29 atoms, 3×3×3 k-mesh, spin-polarised): 20 s on 4 vCPUs (Intel Xeon).", "PBEsol single point (29 atoms, 7×7×7 k-mesh, spin-polarised): 24 s on 16 vCPUs (Intel Xeon).", "PBEsol relaxation (29 atoms, 5×5×5 k-mesh, spin-polarised, 6 steps): 31 s on 16 vCPUs (Intel Xeon).", "PBEsol DFPT electron–phonon coupling with its ground state and Boltzmann resistivity, 2 runs (29 atoms, 4×4×4 k-mesh, 2×2×2 q-mesh, spin-polarised): 12 h (12×12×12 fine k- and q-mesh) and 17 h (16×16×16 fine k- and q-mesh) on 60 vCPUs (Intel Xeon).", "Together these used 1764 vCPU-hours."]}}